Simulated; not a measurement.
{"series": "Ions by the loss of Cl from MCl3(O2CH), in the gas", "what_changes": "the central atom, M", "about": "These values are gathered from the members' own records, and the series may have further members that aren't given here. A pair of members is compared in the methods that have both. The methods disagree on it if two put it in opposite orders, each by more than any stated margin, and it's otherwise too close to tell if one is within that margin. Signs are counted likewise. A percentage is null where the mean size is within the margin. Agreement between methods doesn't show that they're right.", "quantities": [{"quantity": "the threshold at 0 K of dissociative attachment, with the electron on what is lost, in eV", "methods_and_checks": ["A threshold is the least energy that an electron has to bring for the parts at rest, with no barrier or resonance calculated, and a negative one means that the step gives out energy. Single points in PySCF, in a triple-zeta basis with diffuse functions (quadruple zeta for CCSD(T)), on ωB97X-D3(BJ) structures, with a shared spin–orbit shift and, unless the value is vertical, zero-point energy. A member may never have been made. Each ion has the lowest form that any start reached. Other isomers weren't searched for, and may lie lower. Thresholds of attachment aren't checked against measurements."], "members": [{"member": "e⁻ + TiCl3(O2CH) → TiCl2(O2CH) + Cl⁻", "note": "ωB97M-V is 0.40 eV from CCSD(T) for this value, so the main value is unsure. CCSD(T) is unsure, since its triples move it by 0.68 eV for this value.", "ωB97M-V": -0.58, "PBE0-D3(BJ)": -0.32, "r²SCAN-D4": 0.06, "B2GP-PLYP-D3(BJ)": -0.12, "CCSD(T)": -0.17}, {"member": "e⁻ + ZrCl3(O2CH) → ZrCl2(O2CH) + Cl⁻", "ωB97M-V": 1.07, "PBE0-D3(BJ)": 1.13, "r²SCAN-D4": 1.2, "B2GP-PLYP-D3(BJ)": 1.24, "CCSD(T)": 1.2}, {"member": "e⁻ + HfCl3(O2CH) → HfCl2(O2CH) + Cl⁻", "ωB97M-V": 1.59, "PBE0-D3(BJ)": 1.61, "r²SCAN-D4": 1.63, "B2GP-PLYP-D3(BJ)": 1.73, "CCSD(T)": 1.66}, {"member": "e⁻ + SiCl3(O2CH) → SiCl2(O2CH) + Cl⁻", "ωB97M-V": 1.25, "PBE0-D3(BJ)": 1.12, "r²SCAN-D4": 1.05, "B2GP-PLYP-D3(BJ)": 1.18, "CCSD(T)": 1.26}, {"member": "e⁻ + GeCl3(O2CH) → GeCl2(O2CH) + Cl⁻", "ωB97M-V": 0.19, "PBE0-D3(BJ)": 0.19, "r²SCAN-D4": 0.1, "B2GP-PLYP-D3(BJ)": 0.27, "CCSD(T)": 0.34}, {"member": "e⁻ + SnCl3(O2CH) → SnCl2(O2CH) + Cl⁻", "ωB97M-V": -0.08, "PBE0-D3(BJ)": -0.11, "r²SCAN-D4": -0.16, "B2GP-PLYP-D3(BJ)": -0.06, "CCSD(T)": 0.03}], "agreement": {"margin": 0.05, "all methods": {"on_each_member's_sign": {"agree": 4, "disagree": 1, "too_close_to_tell": 1}, "on_each_pair's_order": {"agree": 12, "disagree": 2, "too_close_to_tell": 1}}, "PBE0-D3(BJ) against ωB97M-V": {"on_each_member's_sign": {"agree": 6, "disagree": 0}, "on_each_pair's_order": {"agree": 14, "disagree": 0, "too_close_to_tell": 1}, "mean_difference": 0.03, "mean_absolute_difference_as_percent_of_the_mean_size": 10.5, "mean_absolute_difference_in_changes_between_members_as_percent_of_their_mean_size": 14.2}, "r²SCAN-D4 against ωB97M-V": {"on_each_member's_sign": {"agree": 5, "disagree": 1}, "on_each_pair's_order": {"agree": 12, "disagree": 2, "too_close_to_tell": 1}, "mean_difference": 0.0733, "mean_absolute_difference_as_percent_of_the_mean_size": 24.8, "mean_absolute_difference_in_changes_between_members_as_percent_of_their_mean_size": 31.7}, "B2GP-PLYP-D3(BJ) against ωB97M-V": {"on_each_member's_sign": {"agree": 6, "disagree": 0}, "on_each_pair's_order": {"agree": 14, "disagree": 1}, "mean_difference": 0.133, "mean_absolute_difference_as_percent_of_the_mean_size": 19.7, "mean_absolute_difference_in_changes_between_members_as_percent_of_their_mean_size": 20.1}, "CCSD(T) against ωB97M-V": {"on_each_member's_sign": {"agree": 5, "disagree": 0, "too_close_to_tell": 1}, "on_each_pair's_order": {"agree": 15, "disagree": 0}, "mean_difference": 0.147, "mean_absolute_difference_as_percent_of_the_mean_size": 18.5, "mean_absolute_difference_in_changes_between_members_as_percent_of_their_mean_size": 14.4}}}, {"quantity": "the threshold at 0 K of dissociative ionisation, in eV", "methods_and_checks": ["A threshold is the least energy that an electron has to bring for the parts at rest, with no barrier or resonance calculated, and a negative one means that the step gives out energy. Single points in PySCF, in a triple-zeta basis with diffuse functions (quadruple zeta for CCSD(T)), on ωB97X-D3(BJ) structures, with a shared spin–orbit shift and, unless the value is vertical, zero-point energy. A member may never have been made. Each ion has the lowest form that any start reached. Other isomers weren't searched for, and may lie lower. The check that follows covers only the members that are marked as within it. On 16 measured thresholds of dissociative ionisation (of halomethanes, three hydrides and three carbonyls), ωB97M-V is off by a mean of 0.25 eV (2.1%), which passes the limit of 3% that was set beforehand, as do its trends."], "members": [{"member": "e⁻ + TiCl3(O2CH) → TiCl2(O2CH)⁺ + Cl + 2 e⁻", "ωB97M-V": 11.5, "PBE0-D3(BJ)": 11.48, "r²SCAN-D4": 11.57, "B2GP-PLYP-D3(BJ)": 11.54, "CCSD(T)": 11.56}, {"member": "e⁻ + ZrCl3(O2CH) → ZrCl2(O2CH)⁺ + Cl + 2 e⁻", "ωB97M-V": 11.73, "PBE0-D3(BJ)": 11.67, "r²SCAN-D4": 11.76, "B2GP-PLYP-D3(BJ)": 11.77, "CCSD(T)": 11.77}, {"member": "e⁻ + HfCl3(O2CH) → HfCl2(O2CH)⁺ + Cl + 2 e⁻", "ωB97M-V": 11.84, "PBE0-D3(BJ)": 11.78, "r²SCAN-D4": 11.87, "B2GP-PLYP-D3(BJ)": 11.86, "CCSD(T)": 11.86}, {"member": "e⁻ + SiCl3(O2CH) → SiCl2(O2CH)⁺ (rearranged) + Cl + 2 e⁻", "note": "SiCl2(O2CH)⁺ has 1 new Si–O contact at a bonding distance (1.77 Å). So this value isn't comparable with an intact ion's.", "ωB97M-V": 11.39, "PBE0-D3(BJ)": 11.41, "r²SCAN-D4": 11.45, "B2GP-PLYP-D3(BJ)": 11.42, "CCSD(T)": 11.43}, {"member": "e⁻ + GeCl3(O2CH) → GeCl2(O2CH)⁺ (rearranged) + Cl + 2 e⁻", "note": "GeCl2(O2CH)⁺ has 1 new Ge–O contact at a bonding distance (1.90 Å). So this value isn't comparable with an intact ion's.", "ωB97M-V": 11.35, "PBE0-D3(BJ)": 11.34, "r²SCAN-D4": 11.39, "B2GP-PLYP-D3(BJ)": 11.36, "CCSD(T)": 11.38}, {"member": "e⁻ + SnCl3(O2CH) → SnCl2(O2CH)⁺ + Cl + 2 e⁻", "ωB97M-V": 11.42, "PBE0-D3(BJ)": 11.38, "r²SCAN-D4": 11.47, "B2GP-PLYP-D3(BJ)": 11.38, "CCSD(T)": 11.41}], "agreement": {"margin": 0.05, "all methods": {"on_each_member's_sign": {"agree": 6, "disagree": 0}, "on_each_pair's_order": {"agree": 12, "disagree": 0, "too_close_to_tell": 3}}, "PBE0-D3(BJ) against ωB97M-V": {"on_each_member's_sign": {"agree": 6, "disagree": 0}, "on_each_pair's_order": {"agree": 12, "disagree": 0, "too_close_to_tell": 3}, "mean_difference": -0.0283, "mean_absolute_difference_as_percent_of_the_mean_size": 0.3, "mean_absolute_difference_in_changes_between_members_as_percent_of_their_mean_size": 16.1}, "r²SCAN-D4 against ωB97M-V": {"on_each_member's_sign": {"agree": 6, "disagree": 0}, "on_each_pair's_order": {"agree": 13, "disagree": 0, "too_close_to_tell": 2}, "mean_difference": 0.0467, "mean_absolute_difference_as_percent_of_the_mean_size": 0.4, "mean_absolute_difference_in_changes_between_members_as_percent_of_their_mean_size": 8.5}, "B2GP-PLYP-D3(BJ) against ωB97M-V": {"on_each_member's_sign": {"agree": 6, "disagree": 0}, "on_each_pair's_order": {"agree": 12, "disagree": 0, "too_close_to_tell": 3}, "mean_difference": 0.0167, "mean_absolute_difference_as_percent_of_the_mean_size": 0.3, "mean_absolute_difference_in_changes_between_members_as_percent_of_their_mean_size": 14.1}, "CCSD(T) against ωB97M-V": {"on_each_member's_sign": {"agree": 6, "disagree": 0}, "on_each_pair's_order": {"agree": 12, "disagree": 0, "too_close_to_tell": 3}, "mean_difference": 0.03, "mean_absolute_difference_as_percent_of_the_mean_size": 0.3, "mean_absolute_difference_in_changes_between_members_as_percent_of_their_mean_size": 11.8}}}, {"quantity": "the threshold at 0 K of dissociative attachment, with the electron on what remains, in eV", "methods_and_checks": ["A threshold is the least energy that an electron has to bring for the parts at rest, with no barrier or resonance calculated, and a negative one means that the step gives out energy. Single points in PySCF, in a triple-zeta basis with diffuse functions (quadruple zeta for CCSD(T)), on ωB97X-D3(BJ) structures, with a shared spin–orbit shift and, unless the value is vertical, zero-point energy. A member may never have been made. Each ion has the lowest form that any start reached. Other isomers weren't searched for, and may lie lower. Thresholds of attachment aren't checked against measurements."], "members": [{"member": "e⁻ + TiCl3(O2CH) → TiCl2(O2CH)⁻ + Cl", "note": "ωB97M-V is 0.59 eV from CCSD(T) for this value, so the main value is unsure. CCSD(T) is unsure, since its triples move it by 1.03 eV for this value.", "ωB97M-V": 1.33, "PBE0-D3(BJ)": 1.67, "r²SCAN-D4": 2.29, "B2GP-PLYP-D3(BJ)": 1.84, "CCSD(T)": 1.92}, {"member": "e⁻ + ZrCl3(O2CH) → ZrCl2(O2CH)⁻ + Cl", "note": "The methods disagree on the spin of ZrCl2(O2CH)⁻: the triplet is lower in PBE0-D3(BJ) and r²SCAN-D4, by up to 0.06 eV. The relaxed ZrCl2(O2CH)⁻ is taken as the singlet in every method. In ωB97M-V, ZrCl2(O2CH)⁻ is a mixture of spins (⟨S²⟩ is 0.35, against 0.00 for a pure singlet), and no energy is corrected for that.", "ωB97M-V": 3.55, "PBE0-D3(BJ)": 3.64, "r²SCAN-D4": 3.69, "B2GP-PLYP-D3(BJ)": 3.71, "CCSD(T)": 3.58}, {"member": "e⁻ + HfCl3(O2CH) → HfCl2(O2CH)⁻ + Cl", "ωB97M-V": 3.99, "PBE0-D3(BJ)": 4.08, "r²SCAN-D4": 4.2, "B2GP-PLYP-D3(BJ)": 4.02, "CCSD(T)": 3.84}, {"member": "e⁻ + SiCl3(O2CH) → SiCl2(O2CH)⁻ + Cl", "ωB97M-V": 1.68, "PBE0-D3(BJ)": 1.72, "r²SCAN-D4": 1.83, "B2GP-PLYP-D3(BJ)": 1.73, "CCSD(T)": 1.75}, {"member": "e⁻ + GeCl3(O2CH) → GeCl2(O2CH)⁻ + Cl", "ωB97M-V": -0.21, "PBE0-D3(BJ)": -0.13, "r²SCAN-D4": -0.11, "B2GP-PLYP-D3(BJ)": -0.14, "CCSD(T)": -0.09}, {"member": "e⁻ + SnCl3(O2CH) → SnCl2(O2CH)⁻ (rearranged) + Cl", "note": "SnCl2(O2CH)⁻ has 1 stretched or broken Sn–O bond (3.05 Å). So this value isn't comparable with an intact ion's.", "ωB97M-V": -0.47, "PBE0-D3(BJ)": -0.47, "r²SCAN-D4": -0.41, "B2GP-PLYP-D3(BJ)": -0.6, "CCSD(T)": -0.46}], "agreement": {"margin": 0.05, "all methods": {"on_each_member's_sign": {"agree": 6, "disagree": 0}, "on_each_pair's_order": {"agree": 14, "disagree": 1}}, "PBE0-D3(BJ) against ωB97M-V": {"on_each_member's_sign": {"agree": 6, "disagree": 0}, "on_each_pair's_order": {"agree": 14, "disagree": 0, "too_close_to_tell": 1}, "mean_difference": 0.107, "mean_absolute_difference_as_percent_of_the_mean_size": 5.7, "mean_absolute_difference_in_changes_between_members_as_percent_of_their_mean_size": 5.5}, "r²SCAN-D4 against ωB97M-V": {"on_each_member's_sign": {"agree": 6, "disagree": 0}, "on_each_pair's_order": {"agree": 14, "disagree": 1}, "mean_difference": 0.27, "mean_absolute_difference_as_percent_of_the_mean_size": 14.4, "mean_absolute_difference_in_changes_between_members_as_percent_of_their_mean_size": 14.3}, "B2GP-PLYP-D3(BJ) against ωB97M-V": {"on_each_member's_sign": {"agree": 6, "disagree": 0}, "on_each_pair's_order": {"agree": 14, "disagree": 1}, "mean_difference": 0.115, "mean_absolute_difference_as_percent_of_the_mean_size": 8.5, "mean_absolute_difference_in_changes_between_members_as_percent_of_their_mean_size": 10.6}, "CCSD(T) against ωB97M-V": {"on_each_member's_sign": {"agree": 6, "disagree": 0}, "on_each_pair's_order": {"agree": 14, "disagree": 1}, "mean_difference": 0.112, "mean_absolute_difference_as_percent_of_the_mean_size": 8.6, "mean_absolute_difference_in_changes_between_members_as_percent_of_their_mean_size": 12.0}}}]}